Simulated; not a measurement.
{"formula": "BaMo2(PO4)3", "space_group": "R-3c", "property": "relaxed structure and formation energy", "method": {"name": "r²SCAN+U (U = 2.7 eV on Mo)", "program": "dft", "known_error": "On oxides and halides with a U in our tests, it missed measured formation enthalpies by 0.03 eV per atom and volumes by 1% on average. Its competing phases and elements may have used any of our builds. Put on one zero, their energies agreed within 0.13 meV per atom in nine of ten, but about one magnetic run in fifty ended in another state."}, "notes": ["A learned potential took the relaxation's first steps, and DFT finished it. No distortion of lower symmetry was looked for, except any that an order of spins or orbitals brings, so the crystal may be unstable against one.", "The hull is built from a list of measured and predicted phases of these elements, in the same method. Most of those were relaxed by a learned potential and then loosely by DFT, which in a few left the potential's cell as it was.", "The energies of the metals with a U, and of O₂, F₂ and Cl₂, each have a shift that is fitted to measured formation enthalpies.", "The states at the Fermi level are averaged over about 0.1 eV.", "A label such as O1 counts that element's sites, in the structure's order.", "The formation energy is relative to bcc Ba, Mo's fitted energy, black P (measured enthalpies usually start from red P or else from white P, which lies higher) and O₂'s fitted energy.", "Our list of phases has no other structure of this formula, so none was compared.", "r²SCAN+U can choose the wrong magnetic order, or give one to a crystal that really has none."], "caution": "Some of these results are doubtful; see the notes after them.", "structure": {"cell": {"a": 8.637, "c": 23.912}, "sites": [["Ba", "6b", 0, 0, 0], ["Mo", "12c", 0, 0, 0.1507], ["P", "18e", 0.2872, 0, 0.25], ["O", "36f", 0.0248, 0.1946, 0.9057], ["O", "36f", 0.0473, 0.2168, 0.1979]], "relaxed_in": "r²SCAN+U (U = 2.7 eV on Mo)", "before_relaxation": {"source": "a measured one from the Crystallography Open Database", "space_group": "R-3c", "cell": {"a": 8.399, "c": 23.895}, "sites": [["Ba", "6b", 0, 0, 0], ["Mo", "12c", 0, 0, 0.1505], ["P", "18e", 0.2866, 0, 0.25], ["O", "36f", 0.022, 0.193, 0.9053], ["O", "36f", 0.048, 0.217, 0.1972]]}}, "values": {"formation_energy_eV_per_atom": -2.554, "energy_above_hull_meV_per_atom": 22, "band_gap_eV": 0.0, "states_at_fermi_level_per_eV_per_atom": 0.16, "unenhanced_sommerfeld_coefficient_mJ_per_K2_per_mol_of_atoms": 0.37, "density_g_per_cm3": 3.96, "volume_Å3_per_atom": 14.3, "magnetic_order": "ferromagnetic", "kind_of_order_is_decided_in_this_method": false, "net_moment_μB_per_formula_unit": 5.0, "dimensions_of_bonding": 3, "is_polar": false, "nearest_neighbours_Å": {"P–O": 1.53, "Mo–O": 2.05, "Ba–O": 2.76}, "neighbours": {"Ba": "12 O (6 at 2.76 and 6 at 3.49 Å)", "Mo": "6 O (3 at 2.05 and 3 at 2.08 Å) [MoO₆ octahedron, angles 83 to 95°]", "P": "4 O (2 at 1.53 and 2 at 1.54 Å)", "O1": "1 P at 1.54 Å, 1 Mo at 2.08 Å (P–O–Mo 149°) and 1 Ba at 2.76 Å", "O2": "1 P at 1.53 Å, 1 Mo at 2.05 Å (P–O–Mo 147°) and 1 Ba at 3.49 Å"}, "shortest_distances_of_other_pairs_Å": {"Ba–Mo": 3.6, "Ba–P": 3.68}, "lowest_mixture_of_other_formulas": [{"formula": "BaMo(PO4)2", "space_group": "C2/m", "share_of_atoms": 0.667, "formation_energy_eV_per_atom": -2.696, "structure_is_from": "the Materials Project"}, {"formula": "MoPO4", "space_group": "Cmcm", "share_of_atoms": 0.333, "formation_energy_eV_per_atom": -2.339, "structure_is_by_analogy": true}], "energy_above_that_mixture_meV_per_atom": 22}, "measured": ["Measured at an unlisted temperature: a = 8.399 Å and c = 23.895 Å (Leclaire et al., European Journal of Solid State Inorganic Chemistry 26, 45, 1989; COD 1001429). The relaxed volume is 5.8% larger. In the measured cell, the relaxed fractional coordinates put every atom within 0.03 Å of its measured place.", "Measured: volume 13.52 Å³/atom (diffraction)."], "notes_on_the_results": {"notes": ["Its volume ends 6% larger than in the measured structure from which it began, which is beyond the usual error.", "Through its 12 O, Ba shares faces with 2 Mo, edges with 6 P, and corners with 6 Mo. Through its 6 O, Mo shares a face with 1 Ba, and corners with 3 Ba and 6 P. Through its 4 O, P shares edges with 2 Ba, and corners with 4 Mo.", "The relaxed crystal is itself among the listed phases, one from the Materials Project, and the Materials Project or the COD lists a sample in its space group.", "The magnetic order is undecided, since the lowest states are too close to rank with confidence.", "In its magnetic order, a distortion strains the crystal by up to 0.7% and shifts atoms by up to 0.08 Å, which is averaged out in the structure that is given. Before that averaging, Mo has 6 O at 2.03 to 2.10 Å.", "Occupations of the d shells' natural orbitals, out of 1 for each spin, with U = 2.7 eV on Mo: Mo, majority 0.98, 0.97, 0.68, 0.29, 0.28 and minority 0.26, 0.25, 0.12, 0.11 × 2.", "The electrons with a U may settle in several states, and this is the lowest that a search found in this cell.", "Its Fermi level lies about 0.2 eV below a gap of about 2.9 eV, with 2 holes between them for every 36 atoms.", "The crystal comes out as a metal with its U, which suits insulators: a U favours moments, and an order of charges or orbitals that would open a gap can be missed."]}, "run_times": {"relaxation_and_ground_state": ["The learned potential PET-MAD, first guess at the structure, which DFT may not use (36 atoms): 12 s on 4 vCPUs (AMD EPYC).", "r²SCAN+U single point (36 atoms, 25 k-points, spin-polarised): 38 s on 4 vCPUs (AMD EPYC).", "r²SCAN+U single point, 3 runs (spin-polarised, light settings): from 64 s to 2.1 min (both of those: 36 atoms, 60 k-points) on 16 vCPUs (AMD EPYC), summing to 4.5 min.", "r²SCAN+U search for the lowest filling of the orbitals, 3 runs (36 atoms, spin-polarised, light settings): from 33 s (6 k-points) to 8.7 min (9 k-points) on 4 vCPUs (AMD EPYC), summing to 15 min.", "r²SCAN+U single point, 3 runs (36 atoms, 25 k-points, spin-polarised): 42 s to 2.5 min each on 4 vCPUs (AMD EPYC), summing to 5.7 min.", "r²SCAN+U single point, 17 runs: from 9 s (36 atoms, 16 k-points, spin-polarised, light settings) to 4.6 min (72 atoms, 108 k-points, spin-polarised) on 16 vCPUs (AMD EPYC), summing to 14 min.", "r²SCAN+U relaxation, 5 runs (36 atoms, spin-polarised): from 63 s (180 k-points, 2 steps) to 2.6 min (84 k-points, 14 steps) on 16 vCPUs (AMD EPYC), summing to 7.7 min.", "r²SCAN+U single point with band energies, 2 runs (36 atoms, 6×6×6 k-mesh, spin-polarised): 62 s (bands at 6 k-points) and 2.0 min (bands at 139 k-points) on 16 vCPUs (AMD EPYC).", "Together these used 9.3 vCPU-hours."]}}